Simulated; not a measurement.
{"material": "amorphous SiO₂/largely crystalline HfO₂ with an oxide layer of 50% Ga and 50% Zr", "family": "dipole layers between amorphous silica and largely crystalline hafnia", "design": {"dopant": "Zr", "codopant": "Ga", "share": 50}, "added_cations_1e14_per_cm2": {"Ga": 3.63, "Zr": 3.63}, "method": "Learned potentials made this structure. NEP89 quenched the two films, and PET-MAD relaxed them, and then, with every mass set to 25 u, melted the middle of the stack at 5000 K, held it at 3200 K for 4.5 ps, cooled it to 1400 K in 9 ps and then to 100 K, and relaxed it. r²SCAN at 500 eV (PAW, Γ point, dipole correction) then relaxed it for up to 12 steps, towards 0.12 eV/Å. Atoms tagged 0 stayed where the potentials put them, and those tagged 2 moved as one body. The undoped stacks' and crystalline oxides' values were calculated beforehand in the DFT code, with the same PAW files. A threshold shift is the vacuum step of a blank, which is the same stack with a layer of HfO₂, less this stack's.", "check_against_measurements": "This method missed its check: for six elements, differences between mean shifts were 0.32 V off, where 0.25 was allowed and predicting no change gives 0.44. That supports a large change's direction, and not its size. The other quantities are unchecked. No measured shift was compared for Ga. No measured shift was compared for Zr.", "limits": "There is no silicon channel, gate metal or fixed charge, and the layer was put at the interface by hand. The potentials have no explicit long-range electrostatics. PET-MAD's energies favour large dipoles more than r²SCAN's do, so it probably exaggerates differences between layers. The slab's free faces can set its gap. The melt's height is fixed by an assumed volume for each oxide, which the added thickness mostly repeats.", "note": "This is one small glass. Its step scatters from glass to glass by 0.6 to 1.2 V, depending on the layer, so only the mean of many is a prediction. A state's shares are as the DFT code divides it among the atoms, and another division would give other shares.", "zero_of_the_shifts": "The blank only adds HfO₂ to HfO₂, which should shift nothing, yet its vacuum step lies 0.26 ± 0.05 V from that of the stack with no layer, for an unknown cause. So the zero of these shifts is unsure by about that much, and those from the blank were mostly more negative than the measured ones.", "threshold_shift_of_all_cells_V": {"mean": 0.006, "standard_error": 0.062, "cells": 125, "mean_from_the_stack_with_no_layer": 0.278}, "r2SCAN": {"vacuum_step_hafnia_less_silica_eV": -1.687, "slab_gap_eV": 4.051, "highest_filled_state_shares": {"O": 0.96, "Si": 0.0, "Hf": 0.03, "Zr": 0.01, "Ga": 0.0}, "lowest_empty_state_shares": {"O": 0.43, "Si": 0.0, "Hf": 0.54, "Zr": 0.01, "Ga": 0.01}, "threshold_shift_V": 0.458, "largest_force_left_eV_per_angstrom": 0.093, "dopants": {"Ga": {"effective_coordination_number": 4.01, "oxygen_bond_angstrom": 1.859, "share_of_its_oxygens_on_Si": 0.2, "share_of_its_oxygens_on_Hf": 0.73}, "Zr": {"effective_coordination_number": 5.18, "oxygen_bond_angstrom": 2.088, "share_of_its_oxygens_on_Si": 0.1, "share_of_its_oxygens_on_Hf": 0.85}}, "Si_O_Si_bridges": 45, "oxygens_on_one_Si": 6, "O_O_bonds": 0}, "structure_from_the_learned_potentials": {"cell_angstrom": [10.5, 10.5, 29.0], "elements": "O Si O O Si Si O O O O O Si O Si O Si O O Si O O O O Si Si O Si O Si O Si O O O Si Si O O Si O O O Si O Si O Si Si Si O O O Si Si O O O Si O O O O O O O Si O O O O O O O O O Hf Hf O O O O O O O O Hf O O O O O O O Hf O O O O O O Hf Hf O O O O Hf O Hf Hf O O O Hf Hf O O O O Hf O O O Hf O Hf O O O Hf Hf Hf O Hf O Hf O Hf Hf Hf Hf O O Hf Zr Ga Zr O O O O O O Ga Ga O O O O O Ga Zr O O Zr O", "tags": "1000001100100110001011011011110010101011100100010011000011100010000010102122111222221221122212122111122111111221111212211121222222222211112211111111111111111111111111", "positions_angstrom": [[8.297, 9.466, 9.694], [5.124, 1.172, 6.282], [5.323, 3.706, 8.62], [8.865, 1.651, 5.985], [7.66, 2.62, 6.504], [10.136, 1.412, 6.955], [10.337, 3.286, 12.903], [3.847, 0.427, 10.282], [8.237, 4.099, 6.251], [4.528, 6.225, 8.626], [0.455, 7.569, 12.806], [8.641, 9.618, 8.112], [7.549, 8.554, 5.26], [2.891, 1.713, 12.815], [2.632, 3.287, 12.338], [0.167, 6.698, 8.646], [8.772, 8.165, 7.41], [3.753, 8.69, 9.087], [2.875, 9.971, 9.44], [9.89, 0.076, 7.833], [1.17, 3.31, 10.082], [4.43, 1.245, 12.558], [0.75, 8.021, 7.85], [10.342, 8.938, 13.431], [0.637, 0.123, 11.174], [2.434, 0.303, 8.146], [7.13, 8.885, 10.694], [10.057, 9.877, 12.13], [2.162, 4.154, 11.011], [3.424, 4.432, 10.081], [5.025, 7.752, 8.67], [9.002, 6.321, 5.441], [6.01, 1.873, 10.376], [10.246, 2.674, 7.983], [9.097, 3.966, 12.095], [6.013, 2.256, 8.817], [8.05, 3.395, 15.861], [3.163, 4.462, 7.222], [10.268, 2.649, 9.667], [1.507, 5.513, 11.574], [6.158, 10.023, 11.371], [3.552, 1.296, 5.902], [1.809, 5.321, 6.92], [1.769, 0.859, 12.053], [9.44, 5.14, 6.47], [1.423, 5.681, 8.473], [2.34, 0.419, 6.536], [0.188, 6.452, 11.658], [8.935, 7.883, 5.801], [7.305, 10.165, 7.387], [1.532, 9.597, 10.272], [7.701, 3.79, 12.878], [4.047, 4.688, 8.614], [1.264, 8.144, 6.3], [5.156, 1.198, 7.92], [0.493, 4.634, 6.2], [6.183, 7.932, 9.779], [5.141, 0.752, 11.168], [9.105, 3.425, 10.523], [9.471, 5.82, 7.947], [0.996, 1.225, 6.13], [10.416, 8.448, 5.397], [9.403, 5.575, 12.069], [2.024, 6.709, 6.054], [6.22, 2.295, 5.792], [6.49, 9.203, 6.339], [7.465, 2.416, 8.108], [5.609, 8.139, 7.194], [10.395, 7.072, 10.178], [2.268, 9.375, 6.013], [10.316, 1.134, 10.232], [5.518, 10.246, 5.604], [4.494, 5.04, 23.69], [5.765, 5.213, 20.168], [6.978, 10.289, 21.922], [8.453, 3.289, 23.309], [10.152, 6.741, 19.572], [8.848, 8.362, 18.819], [2.996, 7.593, 19.138], [1.728, 3.286, 21.924], [4.496, 8.538, 23.687], [6.975, 3.29, 21.927], [9.7, 3.298, 21.722], [4.496, 1.539, 23.687], [5.225, 8.692, 17.087], [5.863, 5.04, 22.217], [4.453, 10.291, 21.73], [5.382, 6.251, 18.055], [5.646, 1.628, 15.09], [1.728, 6.786, 21.926], [2.054, 1.534, 23.737], [9.748, 1.541, 23.676], [6.079, 8.755, 14.621], [0.614, 5.036, 22.209], [8.406, 0.994, 19.483], [7.308, 8.54, 23.738], [2.053, 5.034, 23.739], [0.676, 1.307, 20.067], [0.51, 8.627, 20.117], [5.749, 1.536, 20.144], [2.645, 0.273, 19.894], [0.618, 8.535, 22.206], [4.449, 6.791, 21.731], [3.085, 2.13, 19.673], [0.464, 2.144, 15.916], [2.262, 5.096, 14.574], [1.18, 3.499, 14.337], [3.289, 4.68, 19.724], [6.126, 2.811, 16.59], [0.618, 1.535, 22.206], [7.308, 1.538, 23.737], [6.433, 0.612, 17.293], [7.042, 6.347, 14.403], [10.025, 10.234, 19.211], [4.907, 3.352, 19.504], [2.054, 8.537, 23.737], [9.887, 10.082, 17.131], [6.977, 6.789, 21.927], [1.73, 10.287, 21.92], [9.5, 8.13, 16.736], [1.204, 8.173, 16.408], [5.795, 4.624, 15.656], [9.746, 5.042, 23.683], [8.514, 3.015, 19.674], [9.748, 8.538, 23.678], [8.454, 6.787, 23.31], [4.448, 3.294, 21.732], [9.701, 6.79, 21.721], [7.306, 5.039, 23.74], [3.199, 3.285, 23.316], [8.454, 10.288, 23.307], [5.865, 1.538, 22.215], [9.704, 10.29, 21.721], [3.2, 10.285, 23.313], [8.469, 5.597, 19.562], [1.63, 6.002, 16.198], [1.655, 10.256, 18.216], [7.045, 6.864, 18.968], [3.2, 6.785, 23.316], [5.866, 8.54, 22.215], [6.145, 10.378, 19.102], [6.94, 3.306, 18.591], [0.632, 5.059, 20.121], [3.185, 8.6, 17.447], [1.663, 3.616, 19.13], [4.124, 6.313, 19.722], [5.639, 6.79, 16.073], [6.26, 8.49, 19.966], [2.432, 1.8, 14.364], [9.119, 8.487, 14.492], [4.495, 3.004, 17.647], [10.479, 4.759, 15.518], [9.956, 3.252, 18.374], [7.297, 4.521, 14.482], [7.45, 7.953, 13.676], [7.58, 7.195, 16.96], [7.78, 8.103, 11.928], [0.782, 9.854, 14.354], [4.183, 10.124, 18.866], [1.885, 4.492, 17.448], [9.731, 3.437, 16.544], [5.322, 10.298, 15.691], [10.379, 6.519, 17.599], [3.284, 10.223, 16.018], [1.286, 0.25, 15.992], [3.522, 6.939, 16.242]]}, "structure_after_r2SCAN": {"cell_angstrom": [10.5, 10.5, 29.0], "elements": "O Si O O Si Si O O O O O Si O Si O Si O O Si O O O O Si Si O Si O Si O Si O O O Si Si O O Si O O O Si O Si O Si Si Si O O O Si Si O O O Si O O O O O O O Si O O O O O O O O O Hf Hf O O O O O O O O Hf O O O O O O O Hf O O O O O O Hf Hf O O O O Hf O Hf Hf O O O Hf Hf O O O O Hf O O O Hf O Hf O O O Hf Hf Hf O Hf O Hf O Hf Hf Hf Hf O O Hf Zr Ga Zr O O O O O O Ga Ga O O O O O Ga Zr O O Zr O", "tags": "1000001100100110001011011011110010101011100100010011000011100010000010102122111222221221122212122111122111111221111212211121222222222211112211111111111111111111111111", "positions_angstrom": [[8.31, 9.481, 9.688], [5.124, 1.172, 6.282], [5.323, 3.706, 8.62], [8.865, 1.651, 5.985], [7.66, 2.62, 6.504], [10.136, 1.412, 6.955], [10.42, 3.276, 12.84], [3.878, 0.432, 10.252], [8.237, 4.099, 6.251], [4.528, 6.225, 8.626], [0.585, 7.569, 12.756], [8.641, 9.618, 8.112], [7.549, 8.554, 5.26], [2.94, 1.681, 12.765], [2.682, 3.259, 12.305], [0.167, 6.698, 8.646], [8.772, 8.165, 7.41], [3.753, 8.69, 9.087], [2.889, 9.975, 9.432], [9.89, 0.076, 7.833], [1.242, 3.252, 10.042], [4.466, 1.199, 12.522], [0.75, 8.021, 7.85], [10.471, 8.935, 13.379], [0.649, 0.13, 11.146], [2.434, 0.303, 8.146], [7.155, 8.861, 10.662], [10.087, 9.868, 12.106], [2.194, 4.123, 10.983], [3.46, 4.427, 10.084], [5.025, 7.752, 8.67], [9.002, 6.321, 5.441], [6.052, 1.852, 10.368], [10.246, 2.674, 7.983], [9.172, 3.97, 12.059], [6.013, 2.256, 8.817], [8.204, 3.387, 15.757], [3.163, 4.462, 7.222], [10.305, 2.652, 9.649], [1.53, 5.477, 11.534], [6.176, 9.981, 11.353], [3.552, 1.296, 5.902], [1.809, 5.321, 6.92], [1.784, 0.868, 12.02], [9.44, 5.14, 6.47], [1.423, 5.681, 8.473], [2.34, 0.419, 6.536], [0.24, 6.446, 11.641], [8.935, 7.883, 5.801], [7.305, 10.165, 7.387], [1.547, 9.602, 10.259], [7.774, 3.744, 12.808], [4.047, 4.688, 8.614], [1.264, 8.144, 6.3], [5.156, 1.198, 7.92], [0.493, 4.634, 6.2], [6.198, 7.916, 9.759], [5.181, 0.721, 11.138], [9.18, 3.491, 10.477], [9.471, 5.82, 7.947], [0.996, 1.225, 6.13], [10.416, 8.448, 5.397], [9.468, 5.584, 12.11], [2.024, 6.709, 6.054], [6.22, 2.295, 5.792], [6.49, 9.203, 6.339], [7.465, 2.416, 8.108], [5.609, 8.139, 7.194], [10.4, 7.067, 10.177], [2.268, 9.375, 6.013], [10.304, 1.144, 10.232], [5.518, 10.246, 5.604], [4.738, 5.063, 23.537], [6.014, 5.224, 20.024], [7.223, 10.311, 21.769], [8.698, 3.312, 23.156], [10.398, 6.757, 19.43], [9.084, 8.366, 18.697], [3.208, 7.608, 18.999], [1.973, 3.308, 21.77], [4.74, 8.56, 23.533], [7.22, 3.313, 21.773], [9.945, 3.32, 21.569], [4.741, 1.562, 23.534], [5.385, 8.687, 16.938], [6.108, 5.063, 22.064], [4.698, 10.314, 21.576], [5.59, 6.276, 17.943], [5.76, 1.633, 14.961], [1.973, 6.808, 21.772], [2.298, 1.556, 23.584], [9.993, 1.564, 23.522], [6.216, 8.714, 14.498], [0.859, 5.059, 22.055], [8.633, 1.024, 19.335], [7.552, 8.563, 23.584], [2.297, 5.056, 23.585], [0.911, 1.32, 19.914], [0.756, 8.657, 19.966], [5.997, 1.551, 19.996], [2.859, 0.272, 19.738], [0.862, 8.558, 22.053], [4.694, 6.814, 21.578], [3.32, 2.124, 19.56], [0.594, 2.161, 15.835], [2.414, 5.081, 14.448], [1.297, 3.503, 14.247], [3.515, 4.687, 19.559], [6.287, 2.793, 16.457], [0.863, 1.558, 22.052], [7.553, 1.561, 23.583], [6.628, 0.604, 17.14], [7.213, 6.324, 14.317], [10.234, 10.253, 19.061], [5.131, 3.36, 19.357], [2.298, 8.56, 23.584], [10.077, 10.087, 16.996], [7.222, 6.811, 21.774], [1.975, 10.309, 21.767], [9.696, 8.135, 16.619], [1.396, 8.176, 16.298], [5.927, 4.62, 15.566], [9.991, 5.064, 23.529], [8.696, 3.048, 19.548], [9.993, 8.56, 23.524], [8.699, 6.81, 23.157], [4.693, 3.317, 21.578], [9.946, 6.813, 21.568], [7.551, 5.061, 23.587], [3.443, 3.308, 23.162], [8.699, 10.31, 23.154], [6.11, 1.561, 22.062], [9.949, 10.312, 21.568], [3.445, 10.308, 23.16], [8.708, 5.607, 19.433], [1.824, 5.99, 16.074], [1.868, 10.292, 18.048], [7.272, 6.866, 18.845], [3.445, 6.808, 23.162], [6.111, 8.562, 22.062], [6.353, 10.394, 18.955], [7.136, 3.327, 18.445], [0.886, 5.089, 19.974], [3.353, 8.604, 17.3], [1.879, 3.603, 19.004], [4.352, 6.325, 19.546], [5.822, 6.804, 15.952], [6.486, 8.513, 19.822], [2.525, 1.767, 14.322], [9.257, 8.472, 14.426], [4.667, 2.974, 17.526], [10.617, 4.774, 15.404], [10.145, 3.287, 18.272], [7.413, 4.508, 14.395], [7.603, 7.924, 13.594], [7.773, 7.211, 16.854], [7.856, 8.057, 11.844], [0.944, 9.839, 14.264], [4.398, 10.149, 18.703], [2.066, 4.448, 17.301], [9.878, 3.455, 16.45], [5.491, 10.288, 15.547], [10.582, 6.513, 17.467], [3.463, 10.213, 15.871], [1.472, 0.291, 15.869], [3.705, 6.903, 16.143]]}, "run_times": ["melt and quench of 2 cells with the learned potential PET-MAD, 64 runs (166 atoms): 2,154 to 4,766 s each on 4 vCPUs (AMD EPYC, Intel Xeon).", "r²SCAN relaxation, 128 runs (166 atoms): 99 to 749 s each on 16 vCPUs (AMD EPYC, Intel Xeon).", "HSE06 single point, 4 runs (166 atoms): 464 to 892 s each on 16 vCPUs (AMD EPYC, Intel Xeon)."]}